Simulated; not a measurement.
{"formula": "C3H5BrN2O", "space_group": "P2_1/c", "property": "electric field gradients and quadrupole couplings", "method": {"name": "r²SCAN+rVV10", "program": "dft", "known_error": "In our tests on 74 crystals, 83 quadrupole couplings of various elements lay typically 10% from the measured ones, and within 25% four times in five, though small ones can be far off."}, "notes": ["The gradients are for atoms at rest. Vzz is the tensor's principal value of largest size. A coupling is the size of eQVzz/h, for the isotope's tabulated quadrupole moment Q (Stone, IAEA, INDC(NDS)-0833, 2021). A site's number counts its element's sites in the structure's order.", "Our tests had no ²H, and no ¹⁴N in a molecule. Where water or a CH₃, NH₃ or NH₄ group turns, a measured coupling is an average, and can be far smaller.", "The remaining notes are on the crystal's structure and ground state.", "In a crystal of molecules, the gap in r²SCAN+rVV10 was typically 35 to 45% narrower than by G₀W₀ in our tests."], "caution": "Some of these results are doubtful; see the notes after them.", "values": {"sites": {"C1": {"Vzz_1e21_V_per_m2": -2.07, "asymmetry": 0.24}, "C2": {"Vzz_1e21_V_per_m2": -2.67, "asymmetry": 0.58}, "C3": {"Vzz_1e21_V_per_m2": -2.53, "asymmetry": 0.25}, "H1": {"Vzz_1e21_V_per_m2": 2.47, "asymmetry": 0.26, "isotope": "2H", "quadrupole_coupling_size_MHz": 0.171, "highest_NQR_line_MHz": 0.139}, "H2": {"Vzz_1e21_V_per_m2": 2.81, "asymmetry": 0.1, "isotope": "2H", "quadrupole_coupling_size_MHz": 0.194, "highest_NQR_line_MHz": 0.15}, "H3": {"Vzz_1e21_V_per_m2": 2.86, "asymmetry": 0.08, "isotope": "2H", "quadrupole_coupling_size_MHz": 0.197, "highest_NQR_line_MHz": 0.152}, "H4": {"Vzz_1e21_V_per_m2": 3.05, "asymmetry": 0.11, "isotope": "2H", "quadrupole_coupling_size_MHz": 0.211, "highest_NQR_line_MHz": 0.164}, "H5": {"Vzz_1e21_V_per_m2": 2.96, "asymmetry": 0.07, "isotope": "2H", "quadrupole_coupling_size_MHz": 0.204, "highest_NQR_line_MHz": 0.157}, "O": {"Vzz_1e21_V_per_m2": 25.8, "asymmetry": 0.73, "isotope": "17O", "quadrupole_coupling_size_MHz": 16.0, "highest_NQR_line_MHz": 4.42}, "N1": {"Vzz_1e21_V_per_m2": 7.71, "asymmetry": 0.95, "isotope": "14N", "quadrupole_coupling_size_MHz": 3.81, "highest_NQR_line_MHz": 3.76}, "N2": {"Vzz_1e21_V_per_m2": -3.62, "asymmetry": 0.66, "isotope": "14N", "quadrupole_coupling_size_MHz": 1.79, "highest_NQR_line_MHz": 1.64}, "Br": {"Vzz_1e21_V_per_m2": 9.51, "asymmetry": 0.36, "Vzz_axis": "towards a neighbouring H", "isotope": "79Br", "quadrupole_coupling_size_MHz": 71.0, "highest_NQR_line_MHz": 36.3}}}, "structure": {"cell": {"a": 4.311, "b": 10.911, "c": 11.714, "beta": 107.92}, "sites": [["C", "4e", 0.1081, 0.077, 0.2088], ["C", "4e", 0.2044, 0.5496, 0.8653], ["C", "4e", 0.352, 0.5955, 0.7869], ["H", "4e", 0.0181, 0.1988, 0.4008], ["H", "4e", 0.0097, 0.1512, 0.1476], ["H", "4e", 0.1941, 0.5813, 0.9512], ["H", "4e", 0.364, 0.529, 0.6183], ["H", "4e", 0.4911, 0.678, 0.7904], ["O", "4e", 0.1323, 0.6295, 0.1401], ["N", "4e", 0.0553, 0.0568, 0.3135], ["N", "4e", 0.2907, 0.5155, 0.6927], ["Br", "4e", 0.3947, 0.1815, 0.9778]], "relaxed_in": "r²SCAN+rVV10", "starting_structure": "a measured one from the Crystallography Open Database"}, "ground_state": {"method": "r²SCAN+rVV10", "program": "dft", "energy_above_hull_meV_per_atom": 344, "magnetic_order": "none"}, "notes_on_the_results": {"notes": ["By Löwdin's projections, Br's p orbital along the axis of Vzz holds 1.81 electrons, and the two across it 1.94 each on average. These counts move charge from anions to cations, so they compare only between sites with like neighbours, and to about 0.03 electron. In our tests an imbalance of under 0.2 electron followed the gradient poorly.", "Where the asymmetry is near 1, Vzz's sign and axis say little."]}, "run_times": {"this_property": ["r²SCAN+rVV10 single point with electric field gradients (48 atoms, 84 k-points): 13 s on 16 vCPUs (AMD EPYC).", "r²SCAN+rVV10 single point (48 atoms, 84 k-points): 28 s on 16 vCPUs (AMD EPYC).", "Together these used 11 vCPU-minutes."]}}